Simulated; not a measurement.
{"formula": "Li3BaFeN3", "space_group": "R-3", "property": "magnetic ground state among collinear orders", "method": {"name": "r²SCAN", "program": "dft", "known_error": "On insulators without a U in our tests, it told rightly whether a magnet has a net moment or is an antiferromagnet in 124 of 135, missed measured ordered moments by 0.4 μB on average, and gave an order to 9 of 22 that really have none. Its competing phases and elements may have used any of our builds. Put on one zero, their energies agreed within 0.13 meV per atom in nine of ten, but about one magnetic run in fifty ended in another state."}, "notes": ["The moments are spins alone, and a site's is that within a sphere whose radius is about 0.4 of its atom's shortest bond."], "caution": "Some of these results are doubtful; see the notes after them.", "structure": {"cell": {"a": 5.891, "c": 20.662}, "sites": [["Li", "18f", 0.0389, 0.2948, 0.1994], ["Ba", "6c", 0, 0, 0.3436], ["Fe", "6c", 0, 0, 0.0878], ["N", "18f", 0.0057, 0.2933, 0.0962]], "relaxed_in": "r²SCAN", "starting_structure": "a calculated one, made by putting other elements into a structure from the Materials Project or the Crystallography Open Database and relaxing it with the learned potential PET-OMat"}, "values": {"magnetic_order": "antiferromagnetic", "kind_of_order_is_decided_in_this_method": true, "net_moment_μB_per_formula_unit": 0.0, "site_moments_μB": {"Fe": [1.51, -1.51], "N": [0.05, -0.05]}, "list_of_orders": [{"order": "the ground state's order (spins opposed in all of the Fe–Fe pairs at 3.63 Å and none at 4.71 Å)", "energy_meV_per_magnetic_atom": -15.0}, {"order": "spins opposed in all of the Fe–Fe pairs at 3.63 Å and all at 4.71 Å", "energy_meV_per_magnetic_atom": -10.5}, {"order": "spins opposed in none of the Fe–Fe pairs at 3.63 Å and 1/3 at 4.71 Å", "energy_meV_per_magnetic_atom": -5.1}, {"order": "spins opposed in all of the Fe–Fe pairs at 3.63 Å and 1/3 at 4.71 Å", "energy_meV_per_magnetic_atom": -4.5}, {"order": "parallel spins", "energy_meV_per_magnetic_atom": 0}]}, "ground_state": {"method": "r²SCAN", "program": "dft", "energy_above_hull_meV_per_atom": 17}, "notes_on_the_results": {"notes": ["By their coarse meshes of k-points, the list's energies can be several meV off.", "Spins are opposed in all of the Fe–Fe pairs at 3.63 Å and in none at 4.71 Å. The spins form (001) layers 3.3 to 3.6 Å apart, two up and two down.", "This is the lowest state found from nine collinear starts. The list's distances and energies, per Fe, are from rougher runs with fewer k-points, on the structure relaxed from parallel spins. With the full k-points, and relaxed only where that promised a gain, this state lies 15.0 meV per Fe below parallel spins. Relaxing this order promised next to no gain, so its structure is the one to which the parallel start relaxed. The list leaves out further states, from −3.5 up.", "Without a U, the gap in r²SCAN of a compound with moments on an open d shell can be several times too narrow."]}}